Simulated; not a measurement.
{"formula": "Ti6RuBi2", "space_group": "P-62m", "property": "magnetic ground state among collinear orders", "method": {"name": "r²SCAN", "program": "dft", "known_error": "On metals with no moment on V to Ni or in an f shell in our tests, it told rightly whether a magnet has a net moment or is an antiferromagnet in 4 of 7, gave moments to 7 of 18 that have no magnetic order, and made weak magnets' moments several times too large. Its competing phases and elements may have used any of our builds. Put on one zero, their energies agreed within 0.13 meV per atom in nine of ten, but about one magnetic run in fifty ended in another state."}, "notes": ["The moments are spins alone, and a site's is that within a sphere whose radius is about 0.4 of its atom's shortest bond.", "A label such as Ti2 counts that element's sites, in the structure's order.", "The values with spin–orbit coupling rest on a further run, with no atom moved and the spins started along c. All the others leave it out."], "caution": "Some of these results are doubtful; see the notes after them.", "structure": {"cell": {"a": 7.499, "c": 3.47}, "sites": [["Ti", "3f", 0.3836, 0, 0], ["Ti", "3g", 0.7577, 0, 0.5], ["Ru", "1a", 0, 0, 0], ["Bi", "2d", "1/3", "2/3", 0.5]], "relaxed_in": "r²SCAN", "starting_structure": "a calculated one from the Open Quantum Materials Database"}, "values": {"magnetic_order": "antiferromagnetic", "kind_of_order_is_decided_in_this_method": true, "net_moment_μB_per_formula_unit": 0.0, "site_moments_μB": {"Ti2": [0.53, -0.53, 0.29, -0.29]}, "with_spin_orbit": {"sizes_of_spin_moments_μB": {"Ti": {"from": 0.0, "to": 0.56}}}, "without_it_on_the_same_k_points": {"sizes_of_spin_moments_μB": {"Ti": {"from": 0.0, "to": 0.55}}}, "list_of_orders": [{"order": "the ground state's order (spins opposed in 2/3 of the Ti2–Ti2 pairs at 3.16 Å)", "energy_meV_per_magnetic_atom": -5.2}, {"order": "no moments", "energy_meV_per_magnetic_atom": 0}]}, "ground_state": {"method": "r²SCAN", "program": "dft", "energy_above_hull_meV_per_atom": 116}, "notes_on_the_results": {"notes": ["By their coarse meshes of k-points, the list's energies can be several meV off.", "Spins are opposed in 2/3 of the Ti2–Ti2 pairs at 3.15 Å and in all at 3.47 Å. Only some starts reach its moments, and DFT often gives such a metal moments that the real one lacks, so this one's may not be real.", "This is the lowest state found from nine collinear starts. The list's distances and energies, per magnetic atom, are from rougher runs with fewer k-points, on the structure relaxed from parallel spins. With the two compared states relaxed and with the full k-points, this state lies 5.5 meV per magnetic atom below the state without moments. The atoms that count as magnetic here are half of the Ti."]}}